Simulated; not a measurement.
{"reaction": "AlH2 → AlH + H", "what": "Loss of H from aluminium dihydride as a radical, in the gas", "about": "Each species is calculated as one uncharged molecule in vacuum, in its lowest form found, whatever its form in a real solid, liquid or vapour. Molecules are chosen to fill series, and some have never been made.", "series": ["Loss of H from MH2 as a radical, in the gas", "Loss of X from AlX2 as a radical, in the gas", "Loss of H from AlHₙ as a radical, in the gas"], "method": {"program": "The DFT code, in Gaussian basis sets, with all electrons and scalar relativity (X2C).", "structures": "Shapes, conformers and spins were searched with the learned potential OrbMol-v2. The lowest few of each spin were then relaxed in PBE0-D3(BJ), which also gave the harmonic vibrations. That used x2c-TZVPPall on C and H, and the energies' basis on other atoms.", "energies": "Single points on those structures, each with a search for lower electronic states, in x2c-TZVPPall (quadruple zeta from K on) with added diffuse functions, and with no counterpoise correction. Open shells are unrestricted, and so is a singlet where that lowers it. Each species has the spin that is lowest in ωB97M-V, which is the main method. ωB97M(2) is a double hybrid.", "CCSD(T)": "On restricted Hartree–Fock orbitals, in x2c-TZVPPall, plus MP2's change on going to x2c-QZVPPall with added diffuse functions. Hf to Hg instead have cc-pwCVTZ-PP and cc-pwCVQZ-PP, with core potentials. The valence is correlated, with any shells just under it, and the rest is frozen. It isn't extrapolated to a complete basis.", "thermal_terms": "An ideal gas at 1 bar, of rigid rotors with PBE0-D3(BJ)'s unscaled harmonic vibrations. The entropy of modes under about 100 cm⁻¹ is damped by Grimme's formula. Only one conformer counts, so entropies and free energies of floppy molecules are rough. All the methods share these terms, and the spin–orbit shift.", "charges_and_bond_orders": "Intrinsic charges and spin populations come from the DFT code's own form of intrinsic atomic orbitals, and bond orders are Wiberg–Mayer indices in similar orbitals.", "spin_orbit_coupling": "Only degenerate radicals' first-order lowering is counted, from their PBE0 orbitals, or for a free atom from the DFT code's built-in PBE atom."}, "check_against_measurements": "This reaction counts as unchecked, as the check had too few cases like it. On 36 measured main-group bond enthalpies (nearly all to H, halogens or alkyls, and none of them to Ga or In), ωB97M-V is off by a mean of 10 kJ/mol (3.1%), and passes the marks that were set beforehand.", "check_of_the_search": "Of 139 random reactions that were searched again, with 2.5 times the effort and other random starts, 0 of 263 species and 2 of 32 saddles came out over 4 kJ/mol lower. The largest fall in a barrier was 41 kJ/mol (13%). The reaction enthalpies moved by a mean of 0.1 kJ/mol (0.04%). That leaves out 1 whose repeat hadn't ended.", "products_less_reactants": {"enthalpy_at_298_K_kJ_per_mol": {"ωB97M-V": 192.3, "PBE0-D3(BJ)": 210.3, "r²SCAN-D4": 230.5, "ωB97M(2)": 198.2, "CCSD(T)": 200.2}, "agreement": "The 5 values agree on its sign. They span 38 kJ/mol, or 20% of ωB97M-V's.", "its_parts_kJ_per_mol": {"ωB97M-V electronic energy": 204.3, "spin–orbit shift": 0.0, "PBE0-D3(BJ) zero-point energy": -16.7, "heating to 298 K": 4.7}, "PBE0-D3(BJ)_entropy_at_298_K_J_per_mol_K": 89, "ωB97M-V_Gibbs_energy_at_1_bar_kJ_per_mol": {"298 K": 166, "500 K": 147, "700 K": 128}, "D3(BJ)_dispersion's_part_of_PBE0's_value_kJ_per_mol": 0.8}, "the_broken_bond_in_PBE0-D3(BJ)": {"ligand": "H", "distances_Å": {"Al–H": 1.601}, "bond_order": 0.94, "relaxed_force_constant_N_per_m": 193, "ligand's_intrinsic_charge_e": -0.22, "ligand's_Bader_charge_e": -0.72, "electronic_energy_to_part_the_unrelaxed_fragments_kJ_per_mol": 223, "their_relaxation_afterwards_kJ_per_mol": {"the rest": -2, "the ligand": 0}}, "ceilings_on_the_rate": {"method": "A rough ceiling, as no path was searched: the equilibrium constant, times the rate at which the two products would rejoin if every collision of hard spheres 5 Å across did so, and at most kT/h. A barrier to rejoining, a change of spin or the need to line up makes the real rate lower, perhaps by powers of ten. It's the forward rate alone, in the high-pressure limit, so a small molecule at a reactor's pressure can be far slower, and a surface far faster. The rates aren't checked against measurements, and an error of 10 kJ/mol changes one 8-fold at 300 °C. The methods share their entropies, whose error can be tenfold too, and isn't in the spread.", "200 °C": {"log10_of_the_rate_per_s": {"ωB97M-V": -5.9, "PBE0-D3(BJ)": -7.9, "r²SCAN-D4": -10.2, "ωB97M(2)": -6.6, "CCSD(T)": -6.8}, "spread_across_methods_in_powers_of_ten": 4.2, "in_ωB97M-V": {"set_by": "the products' parting", "ΔH_kJ_per_mol": 194, "log10_of_the_prefactor_of_exp(−ΔH/RT)_per_s": 15.5}}, "300 °C": {"log10_of_the_rate_per_s": {"ωB97M-V": -2.2, "PBE0-D3(BJ)": -3.9, "r²SCAN-D4": -5.7, "ωB97M(2)": -2.8, "CCSD(T)": -2.9}, "spread_across_methods_in_powers_of_ten": 3.5, "in_ωB97M-V": {"set_by": "the products' parting", "ΔH_kJ_per_mol": 195, "log10_of_the_prefactor_of_exp(−ΔH/RT)_per_s": 15.6}}, "400 °C": {"log10_of_the_rate_per_s": {"ωB97M-V": 0.4, "PBE0-D3(BJ)": -1.0, "r²SCAN-D4": -2.6, "ωB97M(2)": -0.1, "CCSD(T)": -0.2}, "spread_across_methods_in_powers_of_ten": 3.0, "in_ωB97M-V": {"set_by": "the products' parting", "ΔH_kJ_per_mol": 196, "log10_of_the_prefactor_of_exp(−ΔH/RT)_per_s": 15.6}}}, "species": [{"species": "AlH2", "name": "aluminium dihydride", "formula": "H2Al", "spin": "doublet", "⟨S²⟩_in_ωB97M-V": 0.751, "starts_relaxed": {"by the learned potential": 8, "by DFT, until clearly higher": 3}, "in_PBE0-D3(BJ)": {"bonds_to_the_centre": [{"ligand": "H", "count": 2, "distances_Å": {"Al–H": 1.601}, "bond_order": 0.94, "relaxed_force_constant_N_per_m": 193, "ligand's_intrinsic_charge_e": -0.22}], "angles_degrees": {"H–Al–H": [118]}, "centre's_charge_e": {"intrinsic": 0.43, "Bader": 1.45}, "centre's_intrinsic_spin_population": 0.88, "dipole_moment_D": 0.42, "highest_filled_level_eV": -5.61, "orbital_gap_eV": 3.4, "zero_point_energy_kJ_per_mol": 26.5, "entropy_at_298_K_J_per_mol_K": 214, "strongest_harmonic_infrared_bands_[cm⁻¹,km/mol]": [[760, 200], [1815, 93], [1857, 324]], "atoms_Å": "Al 0.000 0.000 0.000; H -0.313 0.909 1.281; H 1.532 -0.259 -0.386"}}, {"species": "AlH", "name": "aluminium monohydride", "formula": "HAl", "spin": "singlet", "spins_tried": ["singlet", "triplet"], "starts_relaxed": {"by the learned potential": 14, "by DFT, until clearly higher": 2}, "in_PBE0-D3(BJ)": {"bonds_to_the_centre": [{"ligand": "H", "count": 1, "distances_Å": {"Al–H": 1.665}, "bond_order": 0.94, "relaxed_force_constant_N_per_m": 153, "ligand's_intrinsic_charge_e": -0.26}], "centre's_charge_e": {"intrinsic": 0.26, "Bader": 0.78}, "dipole_moment_D": 0.12, "highest_filled_level_eV": -5.83, "orbital_gap_eV": 4.01, "zero_point_energy_kJ_per_mol": 9.8, "entropy_at_298_K_J_per_mol_K": 188, "strongest_harmonic_infrared_bands_[cm⁻¹,km/mol]": [[1635, 704]], "atoms_Å": "Al 0.000 0.000 0.000; H -1.273 0.524 0.938"}}, {"species": "H", "name": "hydrogen atom", "formula": "H", "smiles": "[H]", "spin": "doublet", "⟨S²⟩_in_ωB97M-V": 0.75}], "run_times": ["search over shapes, conformers and spins, with the learned potential OrbMol-v2, 2 runs (2 to 3 atoms): 13 s each on 4 vCPUs (AMD EPYC, Intel Xeon).", "PBE0-D3(BJ) relaxations and vibrations, in the DFT code, 3 runs (1 to 3 atoms): 4 to 16 s each on 4 vCPUs (AMD EPYC, Intel Xeon).", "single points in four functionals, with PBE0's charges and bond orders, in the DFT code, 3 runs (1 to 3 atoms): 7 to 17 s each on 4 vCPUs (AMD EPYC, Intel Xeon).", "CCSD(T) in a triple-zeta basis, and MP2 in a quadruple-zeta one, in the DFT code, 3 runs (1 to 3 atoms): 2 to 10 s each on 4 vCPUs (AMD EPYC).", "PBE0-D3(BJ) single points of the two unrelaxed fragments, in the DFT code (2 atoms): 10 s on 4 vCPUs (AMD EPYC)."]}